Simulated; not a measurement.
{"formula": "La2AgAl2", "space_group": "C2/m", "property": "electric field gradients and quadrupole couplings", "method": {"name": "r²SCAN", "program": "dft", "known_error": "In our tests on 74 crystals, 83 quadrupole couplings of various elements lay typically 10% from the measured ones, and within 25% four times in five, though small ones can be far off."}, "notes": ["The gradients are for atoms at rest. Vzz is the tensor's principal value of largest size. A coupling is the size of eQVzz/h, for the isotope's tabulated quadrupole moment Q (Stone, IAEA, INDC(NDS)-0833, 2021). A site's number counts its element's sites in the structure's order."], "caution": "Some of these results are doubtful; see the notes after them.", "values": {"sites": {"La1": {"Vzz_1e21_V_per_m2": 7.41, "asymmetry": 0.71, "isotope": "139La", "quadrupole_coupling_size_MHz": 36.9, "highest_NQR_line_MHz": 7.48}, "La2": {"Vzz_1e21_V_per_m2": 11.3, "asymmetry": 0.09, "isotope": "139La", "quadrupole_coupling_size_MHz": 56.5, "highest_NQR_line_MHz": 12.1}, "Ag": {"Vzz_1e21_V_per_m2": 5.07, "asymmetry": 0.67}, "Al1": {"Vzz_1e21_V_per_m2": 1.05, "asymmetry": 0.37, "Vzz_axis": "towards a neighbouring Ag", "isotope": "27Al", "quadrupole_coupling_size_MHz": 3.72, "highest_NQR_line_MHz": 1.09}, "Al2": {"Vzz_1e21_V_per_m2": -0.77, "asymmetry": 0.81, "Vzz_axis": "along b", "isotope": "27Al", "quadrupole_coupling_size_MHz": 2.73, "highest_NQR_line_MHz": 0.746}}}, "structure": {"cell": {"a": 10.975, "b": 4.794, "c": 11.241, "beta": 117.67}, "sites": [["La", "4i", 0.081, 0, 0.3929], ["La", "4i", 0.3142, 0, 0.8254], ["Ag", "4i", 0.3742, 0, 0.1458], ["Al", "4i", 0.0825, 0, 0.9436], ["Al", "4i", 0.3776, 0, 0.3892]], "relaxed_in": "r²SCAN", "starting_structure": "a calculated one from the Alexandria database"}, "ground_state": {"method": "r²SCAN", "program": "dft", "energy_above_hull_meV_per_atom": 47, "magnetic_order": "none"}, "notes_on_the_results": {"notes": ["By Löwdin's projections, Al1's p orbital along the axis of Vzz holds 0.81 electrons, and the two across it 0.83 each on average; Al2's p orbital along the axis of Vzz holds 0.84 electrons, and the two across it 0.80 each on average. These counts move charge from anions to cations, so they compare only between sites with like neighbours, and to about 0.03 electron. In our tests an imbalance of under 0.2 electron followed the gradient poorly.", "At La1, La2 and Ag, a coarser mesh of k-points may change the gradient by up to a quarter, or by 0.04 × 10²¹ V/m² where it is small.", "Where the asymmetry is near 1, Vzz's sign and axis say little."]}, "run_times": {"this_property": ["r²SCAN single point with electric field gradients, 2 runs (10 atoms): 17 s (882 k-points) and 38 s (1,701 k-points) on 16 vCPUs (AMD EPYC).", "r²SCAN single point (10 atoms, 450 k-points): 16 s on 16 vCPUs (AMD EPYC).", "Together these used 19 vCPU-minutes."]}}